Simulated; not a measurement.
{"formula": "CaAgAlF6", "space_group": "P-31c", "property": "surface energy and band edges", "of": {"face": "(1 0 -1 1)", "termination": "half a plane of Ag, with F at 0.18 Å beneath it as cut"}, "method": {"name": "r²SCAN on a slab", "program": "dft"}, "notes": ["The cut leaves half of one plane on each side, and a face that ends in a whole plane can have very different values.", "The cut breaks 8.6 Ag–F (2.47 Å) and 6.9 Ca–F (2.27 Å) bonds per nm², for the two new faces together.", "The slab is bare and stoichiometric. A learned potential (PET-OMat) chose its cut and starting positions, from which r²SCAN relaxed it, with its middle held.", "The remaining notes are on the crystal's structure and ground state.", "r²SCAN puts Cu's and Ag's filled d levels too high, so such a compound's gap is typically 1 to 2 eV too narrow, and can close."], "caution": "Some of these results are doubtful; see the notes after them.", "values": {"surface_energy_J_per_m2": null, "ionisation_energy_eV": null, "electron_affinity_eV": null}, "structure": {"cell": {"a": 5.589, "c": 9.226}, "sites": [["Ag", "2b", 0, 0, 0], ["Ca", "2c", "1/3", "2/3", 0.25], ["Al", "2d", "2/3", "1/3", 0.25], ["F", "12i", 0.0593, 0.4028, 0.6401]], "relaxed_in": "r²SCAN", "starting_structure": "a calculated one from the Alexandria database", "slab": {"atoms": 108, "thickness_A": 12.9, "surface_cell": {"a": 5.59, "b": 20.84, "gamma": 90.0}}}, "ground_state": {"method": "r²SCAN", "program": "dft", "energy_above_hull_meV_per_atom": 61, "magnetic_order": "none"}, "notes_on_the_results": {"notes": ["More than 3.5 Å below the face, neighbouring atoms move 0.5 Å against each other as the slab relaxes, so it may no longer be a piece of this crystal. So its figures are unreliable, and none is given as a value."], "on_the_method": {"known_error": "None applies, since it gives no value."}}, "run_times": {"this_property": ["The learned potential PET-OMat, first guess at the structure, which DFT may not use (18 atoms): 8 s on 4 vCPUs (AMD EPYC).", "The learned potential PET-OMat, screening and relaxations of candidate slabs, 3 runs (at most 128 atoms): from 3.4 min (1 face) to 16 min (13 faces) on 16 vCPUs, summing to 27 min.", "r²SCAN relaxation in a fixed cell, 4 runs (cell with vacuum): from 25 s (72 atoms, 6 k-points, 4 steps) to 2.5 min (72 atoms, 6 k-points, 16 steps) on 16 vCPUs (Intel Xeon), summing to 6.7 min.", "r²SCAN single point, 5 runs: from 27 s (36 atoms, 36 k-points) to 2.1 min (108 atoms, 12 k-points, cell with vacuum) on 16 vCPUs (Intel Xeon), summing to 4.5 min.", "r²SCAN single point, 2 runs: 14 s (18 atoms, 64 k-points) and 31 s (36 atoms, 24 k-points) on 4 vCPUs (Intel Xeon).", "r²SCAN single point with band energies (108 atoms, 12 k-points, bands at 22 k-points, cell with vacuum): 3.2 min on 16 vCPUs (Intel Xeon).", "r²SCAN single point with band energies, 2 runs (18 atoms, bands at 1 k-point): 6 s (48 k-points) and 7 s (32 k-points) on 4 vCPUs (Intel Xeon).", "HSE06 single point with band energies (18 atoms, 32 k-points, bands at 2 k-points): 21 s on 16 vCPUs (AMD EPYC).", "Together these used 11 vCPU-hours.", "These runs were for 3 cuts of its faces together."]}}